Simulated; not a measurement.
{"material": "amorphous SiO₂/largely crystalline HfO₂ with an oxide layer of 50% Ba and 50% Ga", "family": "dipole layers between amorphous silica and largely crystalline hafnia", "design": {"dopant": "Ga", "codopant": "Ba", "share": 50}, "added_cations_1e14_per_cm2": {"Ba": 3.63, "Ga": 3.63}, "method": "Learned potentials made this structure. NEP89 quenched the two films, and PET-MAD relaxed them, and then, with every mass set to 25 u, melted the middle of the stack at 5000 K, held it at 3200 K for 4.5 ps, cooled it to 1400 K in 9 ps and then to 100 K, and relaxed it. r²SCAN at 500 eV (PAW, Γ point, dipole correction) then relaxed it for up to 12 steps, towards 0.12 eV/Å. Atoms tagged 0 stayed where the potentials put them, and those tagged 2 moved as one body. The undoped stacks' and crystalline oxides' values were calculated beforehand in the DFT code, with the same PAW files. A threshold shift is the vacuum step of a blank, which is the same stack with a layer of HfO₂, less this stack's.", "check_against_measurements": "This method missed its check: for six elements, differences between mean shifts were 0.32 V off, where 0.25 was allowed and predicting no change gives 0.44. That supports a large change's direction, and not its size. The other quantities are unchecked. No measured shift was compared for Ba. No measured shift was compared for Ga.", "limits": "There is no silicon channel, gate metal or fixed charge, and the layer was put at the interface by hand. The potentials have no explicit long-range electrostatics. PET-MAD's energies favour large dipoles more than r²SCAN's do, so it probably exaggerates differences between layers. The slab's free faces can set its gap. The melt's height is fixed by an assumed volume for each oxide, which the added thickness mostly repeats.", "note": "This is one small glass. Its step scatters from glass to glass by 0.6 to 1.2 V, depending on the layer, so only the mean of many is a prediction. A state's shares are as the DFT code divides it among the atoms, and another division would give other shares.", "zero_of_the_shifts": "The blank only adds HfO₂ to HfO₂, which should shift nothing, yet its vacuum step lies 0.26 ± 0.05 V from that of the stack with no layer, for an unknown cause. So the zero of these shifts is unsure by about that much, and those from the blank were mostly more negative than the measured ones.", "threshold_shift_of_all_cells_V": {"mean": -0.695, "standard_error": 0.082, "cells": 128, "mean_from_the_stack_with_no_layer": -0.43}, "r2SCAN": {"vacuum_step_hafnia_less_silica_eV": -0.417, "slab_gap_eV": 4.285, "highest_filled_state_shares": {"O": 0.95, "Si": 0.03, "Hf": 0.0, "Ga": 0.01, "Ba": 0.01}, "lowest_empty_state_shares": {"O": 0.49, "Si": 0.05, "Hf": 0.4, "Ga": 0.03, "Ba": 0.02}, "threshold_shift_V": -1.21, "largest_force_left_eV_per_angstrom": 0.117, "dopants": {"Ba": {"effective_coordination_number": 5.1, "oxygen_bond_angstrom": 2.673, "share_of_its_oxygens_on_Si": 0.56, "share_of_its_oxygens_on_Hf": 0.39}, "Ga": {"effective_coordination_number": 4.51, "oxygen_bond_angstrom": 1.892, "share_of_its_oxygens_on_Si": 0.29, "share_of_its_oxygens_on_Hf": 0.65}}, "Si_O_Si_bridges": 42, "oxygens_on_one_Si": 12, "O_O_bonds": 0}, "structure_from_the_learned_potentials": {"cell_angstrom": [10.5, 10.5, 29.0], "elements": "O O O Si O Si Si Si O O O O O O Si O Si Si O O O O O O Si O Si O O Si Si Si O Si O O O Si Si O O O O O O O O Si O O O Si O Si O O O O O O Si O Si O Si O Si O Si O Si O O O O O O O Hf O O O O O O Hf Hf Hf O Hf O Hf O O Hf O O O O O O O O O O Hf O O Hf O O O O Hf O Hf Hf O O O O Hf O Hf O O Hf O O O Hf Hf O O Hf Hf Hf Hf O Hf Hf O O Hf O O O O O O Ga O Ba Ga Ba O Ga O Ba Ba O Ga", "tags": "101000111111111001111000110001010101111100111011101011100000001001110000112112112122122211111222121211211222112211112222212112211111212222212221111111111111111111", "positions_angstrom": [[6.967, 7.093, 10.991], [4.009, 0.845, 5.73], [2.357, 1.697, 10.097], [4.506, 9.771, 5.844], [3.148, 3.468, 6.197], [2.521, 4.906, 6.793], [4.374, 4.875, 9.385], [9.31, 2.951, 9.175], [8.457, 8.487, 12.725], [9.282, 6.297, 11.757], [0.293, 1.913, 11.797], [1.078, 8.687, 12.808], [4.412, 6.07, 10.517], [9.143, 6.148, 14.351], [9.082, 1.197, 14.546], [4.399, 2.02, 8.089], [7.486, 9.611, 6.036], [3.884, 1.971, 9.661], [8.732, 6.582, 16.992], [4.628, 1.043, 10.727], [10.223, 4.48, 16.252], [7.993, 0.663, 5.895], [10.472, 0.589, 6.279], [8.596, 8.468, 5.622], [8.448, 7.658, 11.35], [7.104, 5.043, 12.951], [9.773, 7.464, 6.177], [3.448, 8.718, 5.133], [9.188, 4.302, 8.307], [4.742, 9.936, 11.21], [3.411, 1.947, 6.792], [8.652, 5.325, 12.919], [0.634, 7.739, 5.288], [1.288, 2.702, 10.765], [2.069, 1.305, 7.45], [3.326, 9.043, 11.218], [2.285, 6.591, 12.05], [8.933, 5.453, 15.876], [2.384, 5.054, 12.654], [8.539, 2.763, 10.618], [2.666, 6.396, 6.085], [0.243, 10.16, 8.675], [9.088, 8.437, 10.074], [4.198, 3.476, 10.157], [1.868, 4.021, 11.455], [9.349, 5.873, 6.105], [5.712, 9.574, 9.914], [2.0, 8.104, 11.543], [1.138, 8.087, 10.128], [8.902, 1.745, 8.173], [5.319, 10.035, 12.674], [9.834, 4.478, 6.818], [6.033, 4.986, 9.181], [9.318, 2.535, 12.063], [0.376, 3.047, 9.495], [1.863, 9.152, 6.973], [10.144, 7.732, 7.754], [6.03, 9.548, 5.263], [9.42, 3.087, 6.013], [0.948, 4.583, 6.967], [9.185, 1.55, 6.573], [3.348, 5.159, 8.15], [5.931, 6.444, 9.982], [7.209, 9.273, 7.599], [2.166, 7.961, 5.859], [8.436, 1.591, 13.045], [10.43, 8.594, 9.15], [9.504, 3.951, 12.807], [1.078, 0.036, 7.335], [4.611, 9.432, 7.442], [5.838, 8.989, 8.397], [5.655, 7.423, 8.785], [0.794, 2.494, 18.203], [3.452, 6.42, 18.671], [1.752, 4.366, 23.814], [6.193, 2.873, 17.975], [7.636, 4.498, 15.808], [4.191, 0.856, 23.864], [9.88, 0.824, 18.643], [8.434, 4.513, 19.557], [1.787, 2.619, 21.858], [2.33, 2.475, 15.457], [1.751, 0.866, 23.811], [7.004, 7.86, 23.815], [8.772, 2.499, 18.144], [5.629, 4.36, 22.341], [0.38, 4.362, 22.339], [8.297, 6.109, 23.439], [0.597, 4.277, 20.167], [7.278, 2.618, 19.675], [5.997, 6.058, 18.203], [1.833, 6.052, 19.758], [5.959, 7.868, 20.178], [4.194, 4.358, 23.865], [5.628, 0.858, 22.342], [9.441, 0.861, 23.867], [6.016, 9.635, 18.201], [1.789, 9.61, 21.857], [8.354, 0.805, 19.989], [9.444, 4.36, 23.864], [4.798, 7.977, 16.206], [0.97, 7.95, 20.099], [9.76, 2.613, 22.049], [10.393, 2.056, 14.811], [3.862, 4.657, 13.101], [8.295, 9.608, 23.44], [9.765, 9.614, 22.051], [4.512, 2.608, 22.051], [7.387, 9.485, 19.661], [3.067, 4.36, 19.999], [7.039, 6.111, 21.856], [9.763, 6.111, 22.045], [4.155, 0.732, 16.651], [4.557, 4.49, 18.593], [3.692, 2.524, 18.453], [10.064, 4.14, 18.384], [8.294, 2.61, 23.442], [4.513, 9.607, 22.049], [7.04, 9.605, 21.858], [7.003, 4.362, 23.812], [1.753, 7.859, 23.808], [10.035, 8.308, 14.003], [1.79, 6.107, 21.852], [10.041, 7.988, 17.888], [0.434, 6.079, 18.323], [4.514, 6.108, 22.049], [0.378, 0.864, 22.341], [5.856, 0.996, 20.134], [3.457, 9.205, 18.768], [5.938, 4.307, 20.222], [4.468, 0.561, 18.663], [2.103, 2.54, 19.78], [9.445, 7.859, 23.861], [8.521, 7.691, 19.538], [0.38, 7.86, 22.336], [5.632, 7.858, 22.342], [3.044, 6.108, 23.437], [3.043, 2.61, 23.44], [4.193, 7.858, 23.865], [7.237, 6.147, 19.76], [3.045, 9.607, 23.439], [7.037, 2.609, 21.859], [7.0, 0.859, 23.812], [4.829, 7.849, 18.121], [7.928, 1.375, 15.659], [0.806, 9.804, 18.157], [0.132, 8.149, 15.927], [1.344, 4.94, 13.906], [4.114, 4.424, 16.677], [8.779, 9.668, 18.055], [1.888, 9.652, 19.815], [5.521, 2.606, 15.132], [1.811, 10.462, 15.763], [6.968, 2.843, 16.272], [5.657, 2.882, 12.54], [0.524, 0.903, 20.268], [0.952, 3.565, 15.02], [2.981, 0.732, 20.042], [5.985, 10.027, 15.121], [5.3, 5.788, 14.867], [9.538, 10.142, 14.541], [3.968, 2.619, 16.214]]}, "structure_after_r2SCAN": {"cell_angstrom": [10.5, 10.5, 29.0], "elements": "O O O Si O Si Si Si O O O O O O Si O Si Si O O O O O O Si O Si O O Si Si Si O Si O O O Si Si O O O O O O O O Si O O O Si O Si O O O O O O Si O Si O Si O Si O Si O Si O O O O O O O Hf O O O O O O Hf Hf Hf O Hf O Hf O O Hf O O O O O O O O O O Hf O O Hf O O O O Hf O Hf Hf O O O O Hf O Hf O O Hf O O O Hf Hf O O Hf Hf Hf Hf O Hf Hf O O Hf O O O O O O Ga O Ba Ga Ba O Ga O Ba Ba O Ga", "tags": "101000111111111001111000110001010101111100111011101011100000001001110000112112112122122211111222121211211222112211112222212112211111212222212221111111111111111111", "positions_angstrom": [[7.137, 7.007, 10.84], [4.009, 0.845, 5.73], [2.437, 1.667, 10.054], [4.506, 9.771, 5.844], [3.148, 3.468, 6.197], [2.521, 4.906, 6.793], [4.44, 4.85, 9.326], [9.363, 2.946, 9.154], [8.486, 8.402, 12.721], [9.51, 6.346, 11.639], [0.435, 1.919, 11.72], [1.229, 8.721, 12.637], [4.55, 6.012, 10.48], [9.431, 6.216, 14.209], [9.416, 1.19, 14.467], [4.399, 2.02, 8.089], [7.486, 9.611, 6.036], [3.959, 1.955, 9.662], [9.227, 6.464, 16.965], [4.714, 1.037, 10.725], [10.597, 4.47, 15.964], [7.993, 0.663, 5.895], [10.472, 0.589, 6.279], [8.596, 8.468, 5.622], [8.552, 7.647, 11.306], [7.366, 5.086, 12.77], [9.773, 7.464, 6.177], [3.448, 8.718, 5.133], [9.188, 4.302, 8.307], [4.824, 9.922, 11.16], [3.411, 1.947, 6.792], [8.909, 5.364, 12.811], [0.634, 7.739, 5.288], [1.386, 2.715, 10.664], [2.069, 1.305, 7.45], [3.42, 9.048, 11.068], [2.432, 6.596, 11.893], [9.306, 5.462, 15.708], [2.59, 5.056, 12.471], [8.645, 2.795, 10.622], [2.666, 6.396, 6.085], [0.243, 10.16, 8.675], [9.172, 8.514, 10.089], [4.302, 3.459, 10.114], [1.987, 4.062, 11.269], [9.349, 5.873, 6.105], [5.816, 9.602, 9.885], [2.116, 8.093, 11.389], [1.239, 8.055, 9.992], [8.902, 1.745, 8.173], [5.397, 9.932, 12.621], [9.834, 4.478, 6.818], [6.087, 4.963, 9.022], [9.489, 2.566, 12.03], [0.445, 3.003, 9.396], [1.863, 9.152, 6.973], [10.144, 7.732, 7.754], [6.03, 9.548, 5.263], [9.42, 3.087, 6.013], [0.948, 4.583, 6.967], [9.185, 1.55, 6.573], [3.348, 5.159, 8.15], [6.041, 6.385, 9.89], [7.209, 9.273, 7.599], [2.166, 7.961, 5.859], [8.643, 1.628, 13.033], [10.474, 8.596, 9.126], [9.748, 3.984, 12.74], [1.078, 0.036, 7.335], [4.611, 9.432, 7.442], [5.838, 8.989, 8.397], [5.655, 7.423, 8.785], [1.318, 2.65, 17.838], [4.022, 6.516, 18.3], [2.336, 4.484, 23.43], [6.683, 2.996, 17.684], [7.983, 4.576, 15.533], [4.774, 0.975, 23.48], [10.416, 0.954, 18.256], [9.001, 4.619, 19.328], [2.371, 2.737, 21.474], [2.77, 2.442, 15.1], [2.334, 0.984, 23.427], [7.587, 7.978, 23.431], [9.31, 2.65, 17.868], [6.212, 4.478, 21.957], [0.964, 4.48, 21.955], [8.88, 6.227, 23.055], [1.184, 4.404, 19.82], [7.84, 2.74, 19.339], [6.532, 6.163, 17.808], [2.428, 6.143, 19.391], [6.53, 7.974, 19.786], [4.777, 4.477, 23.481], [6.212, 0.976, 21.958], [10.025, 0.98, 23.483], [6.57, 9.74, 17.809], [2.373, 9.728, 21.473], [8.928, 0.918, 19.629], [10.028, 4.479, 23.48], [5.216, 8.095, 15.881], [1.485, 8.063, 19.669], [10.344, 2.732, 21.665], [10.794, 1.953, 14.636], [4.08, 4.658, 12.856], [8.878, 9.727, 23.056], [10.348, 9.732, 21.667], [5.095, 2.727, 21.667], [7.938, 9.626, 19.294], [3.642, 4.448, 19.611], [7.622, 6.229, 21.472], [10.346, 6.229, 21.661], [4.625, 0.746, 16.314], [5.114, 4.59, 18.21], [4.204, 2.6, 18.042], [10.584, 4.292, 18.096], [8.877, 2.729, 23.058], [5.097, 9.726, 21.665], [7.623, 9.723, 21.474], [7.587, 4.481, 23.428], [2.336, 7.978, 23.424], [10.238, 8.301, 13.871], [2.373, 6.226, 21.468], [10.624, 8.075, 17.727], [1.082, 6.156, 17.933], [5.097, 6.226, 21.664], [0.961, 0.982, 21.957], [6.43, 1.078, 19.758], [4.021, 9.29, 18.485], [6.492, 4.448, 19.847], [5.013, 0.647, 18.31], [2.646, 2.65, 19.386], [10.028, 7.977, 23.477], [9.1, 7.826, 19.259], [0.964, 7.978, 21.952], [6.215, 7.976, 21.958], [3.628, 6.226, 23.053], [3.627, 2.728, 23.056], [4.777, 7.976, 23.481], [7.807, 6.256, 19.352], [3.628, 9.725, 23.055], [7.62, 2.727, 21.475], [7.584, 0.977, 23.428], [5.376, 7.95, 17.795], [8.35, 1.429, 15.638], [1.372, 9.901, 17.772], [0.49, 8.15, 15.69], [1.602, 4.922, 13.743], [4.579, 4.476, 16.311], [9.346, 9.759, 17.733], [2.432, 9.793, 19.449], [5.936, 2.602, 14.824], [2.418, 10.338, 15.332], [7.34, 2.927, 15.966], [5.918, 2.942, 12.335], [1.091, 1.002, 19.867], [1.327, 3.495, 14.823], [3.542, 0.858, 19.684], [6.54, 10.029, 14.862], [5.564, 5.939, 14.532], [9.688, 10.111, 14.389], [4.376, 2.648, 15.916]]}, "run_times": ["melt and quench of 2 cells with the learned potential PET-MAD, 64 runs (162 atoms): 2,363 to 5,085 s each on 4 vCPUs (AMD EPYC, Intel Xeon).", "r²SCAN relaxation, 128 runs (162 atoms): 105 to 721 s each on 16 vCPUs (AMD EPYC, Intel Xeon).", "HSE06 single point, 4 runs (162 atoms): 420 to 1,134 s each on 16 vCPUs (AMD EPYC, Intel Xeon)."]}